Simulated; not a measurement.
{"formula": "CuCr2O4", "space_group": "I4_1/amd", "property": "lattice thermal conductivity", "of": {"temperature_K": 600}, "method": {"name": "the phonons' Boltzmann equation with three-phonon, four-phonon and isotope scattering but none by spins, and wave-like tunnelling between branches, on forces from r²SCAN+U", "program": "The DFT code, phono3py 4.13 and FourPhonon 1.3, with our own scripts for the force constants", "known_error": "In our test of r²SCAN near 300 K on 7 crystals with such strongly damped phonons, it was typically a factor of 1.4 from the measured value, and mostly too low. None of those was a metal or a magnet, or held hydrogen."}, "notes": ["The conductivity is a mean over directions, for the perfect lattice as it is at 0 K, whether or not that survives to this temperature.", "The force constants were fitted to the forces in 72 randomly displaced supercells, without the long-range forces of Born charges, for which the crystal's gap in r²SCAN+U is too narrow.", "The forces are those of the ferrimagnetic state that was calculated, at 0 K. Heat that the spins carry is left out, and so is their scattering of phonons. That scattering would lower the lattice's part, above all where the spins are disordered. In our test at 300 K, MnF₂, MnO and MnTe, and NiO and Fe₂O₃ with a U, came out at 0.7 to 1.4 times their measured conductivities, but Cr₂O₃ at 3.4 times.", "The strongest bonds set the cubic forces' share, which says little of a loosely held atom.", "The carriers' medians are weighted by the heat that each mode carries, and that of the free path needn't be the product of the other two. These medians follow whichever modes still carry the heat, so more scattering can raise them.", "Branches are counted from the lowest at each wavevector.", "The phonons' mesh has 490 wavevectors, and a listed mode's share of the heat is that of all its equivalent wavevectors together. The modes nearest Γ also stand for the longer waves that the mesh misses, so their shares, and those of the lowest frequencies, depend on the mesh. The four-phonon rates are sampled at random, so the lifetime and share of a mode that is scattered mostly that way can be far off.", "Tunnelling between branches is in the conductivity, and is left out of the shares of the heat and of the medians.", "The grains' walls are taken to scatter every phonon. The values by axis within one grain have the bulk crystal's tunnelling.", "The heat capacity and the diffusivity too are the vibrations' alone.", "Wavevectors q are in the reciprocal axes of the conventional cell.", "The remaining notes are on the crystal's structure and ground state.", "r²SCAN binds monovalent Cu in oxides too weakly against divalent Cu and the metal, by about 0.1 eV for each Cu atom in our test against measurement. So it makes Cu₂O unstable against CuO and Cu, though the real one is stable.", "r²SCAN+U can choose the wrong magnetic order, or give one to a crystal that really has none."], "caution": "Some of these results are doubtful; see the notes after them.", "structure": {"origin_choice": 2, "cell": {"a": 6.034, "c": 7.817}, "sites": [["Cu", "4a", 0, 0.75, 0.125], ["Cr", "8d", 0, 0, 0.5], ["O", "16h", 0, 0.0357, 0.2483]], "relaxed_in": "r²SCAN+U (U = 1 eV on Cr)", "starting_structure": "a measured one from the Crystallography Open Database"}, "values": {"conductivity_W_per_m_K": 3.3, "conductivity_by_axis_W_per_m_K": {"a": 3.5, "b": 3.5, "c": 3.0}, "isotopically_pure_conductivity_W_per_m_K": 3.3, "conductivity_in_100_nm_grains_W_per_m_K": 2.6, "conductivity_by_axis_within_one_100_nm_grain_W_per_m_K": {"a": 2.8, "b": 2.8, "c": 2.4}, "frequency_below_which_heat_is_carried_in_100_nm_grains_cm-1": {"50%": 130, "90%": 362}, "percent_of_heat_by_the_lowest_three_branches_in_100_nm_grains": 46, "lattice_thermal_diffusivity_mm2_per_s": 0.89, "isochoric_heat_capacity_MJ_per_m3_K": 3.75, "heat_carriers": {"median_free_path_nm": 5.9, "median_speed_km_per_s": 3.6, "median_lifetime_ps": 1.8, "percent_of_heat_capacity_that_carries_half_the_heat": 0.7}, "frequency_below_which_heat_is_carried_cm-1": {"50%": 86, "90%": 320}, "percent_of_heat_by_frequency_cm-1": {"0 to 50": 37, "50 to 100": 15, "100 to 150": 16, "150 to 200": 6, "200 to 250": 9, "250 to 300": 5, "300 to 350": 4, "350 to 400": 2, "400 to 450": 2, "over 450": 4}, "percent_of_heat_by_branch": {"1": 13, "2": 32, "3": 14, "4": 5, "5": 6, "6": 0, "7 to 42": 30}, "modes_that_carry_the_most_heat": [{"branch": 2, "at": "q = (1/7, 0, 0)", "equivalent_wavevectors": 4, "frequency_cm-1": 32, "speed_km_per_s": 4.1, "lifetime_ps": 53, "percent_of_heat": 14.1}, {"branch": 2, "at": "q = (1/7, 0, 1/5)", "equivalent_wavevectors": 8, "frequency_cm-1": 46, "speed_km_per_s": 3.8, "lifetime_ps": 16, "percent_of_heat": 6.4}, {"branch": 1, "at": "q = (0, 0, 1/5)", "equivalent_wavevectors": 2, "frequency_cm-1": 35, "speed_km_per_s": 4.0, "lifetime_ps": 32, "percent_of_heat": 4.4}, {"branch": 2, "at": "q = (0, 0, 1/5)", "equivalent_wavevectors": 2, "frequency_cm-1": 35, "speed_km_per_s": 4.0, "lifetime_ps": 32, "percent_of_heat": 4.4}, {"branch": 1, "at": "q = (1/7, 0, 0)", "equivalent_wavevectors": 4, "frequency_cm-1": 32, "speed_km_per_s": 3.8, "lifetime_ps": 18, "percent_of_heat": 4.0}, {"branch": 3, "at": "q = (1/7, 0, 0)", "equivalent_wavevectors": 4, "frequency_cm-1": 59, "speed_km_per_s": 6.5, "lifetime_ps": 3.6, "percent_of_heat": 2.4}, {"branch": 2, "at": "q = (2/7, 0, 0)", "equivalent_wavevectors": 4, "frequency_cm-1": 65, "speed_km_per_s": 4.1, "lifetime_ps": 9.5, "percent_of_heat": 1.9}, {"branch": 2, "at": "q = (2/7, 0, 1/5)", "equivalent_wavevectors": 8, "frequency_cm-1": 71, "speed_km_per_s": 3.7, "lifetime_ps": 5.5, "percent_of_heat": 1.6}], "heat_capacity_weighted_anharmonic_linewidth_percent_of_frequency": 5.4, "cubic_forces_at_classical_thermal_displacements_percent_of_harmonic": 21, "four_phonon_percent_of_heat_carrying_phonons_scattering": 16, "tunnelling_percent_of_conductivity": 19}, "ground_state": {"method": "r²SCAN+U", "program": "dft", "energy_above_hull_meV_per_atom": 15, "magnetic_order": "ferrimagnetic"}, "notes_on_the_results": {"notes": ["The conductivity would be 17% higher without four-phonon scattering, and unchanged in the relaxation-time approximation.", "Our own correction for the longest sound waves, which phono3py's mesh samples poorly, gives 14% of the conductivity.", "Tunnelling isn't calculated again for the mean values without four-phonon scattering, with one isotope of each element and in grains, but is held at 0.63 W/(m K).", "By the fitted force constants, the lowest optical mode at Γ is 80 cm⁻¹, moving the atoms mostly along c, with 70% of its kinetic energy on Cu, 16% on Cr and 15% on O; and the lowest mode of the waves that double the cell, at q = (1/2, 0, 1/2), is 67 cm⁻¹, moving the atoms mostly along c, with 83% of its kinetic energy on Cu and 11% on Cr.", "At 600 K its phonons are strongly damped. Heat then also shifts their frequencies, which is left out, and can change the value by a third or more.", "A separate calculation of its harmonic spectrum, by frozen waves, found no imaginary mode at its own wavevectors.", "The remaining notes are on the crystal's structure and ground state.", "The gap depends on the magnetic order: on the k-points of the final runs in r²SCAN+U, an order with opposed spins at +4.4 meV per Cu or Cr atom has a gap about 0.4 eV wider than the given order's.", "The crystal has moments on Cu, which has no U, and in our tests on such compounds so narrow a gap in r²SCAN+U was typically a seventh of HSE06's."]}, "run_times": {"this_property": ["Drawing of randomly displaced supercells: 2 s on 4 vCPUs (Intel Xeon).", "r²SCAN+U single point, 76 runs (spin-polarised): from 51 s (42 atoms, 32 k-points) to 6.0 min (70 atoms, 72 k-points) on 16 vCPUs (AMD EPYC), summing to 2.8 h.", "phono3py and FourPhonon, phonon Boltzmann transport with three-phonon scattering and randomly sampled four-phonon processes, after a fit of force constants to given forces (14 atoms, 490 three-phonon q-points): 2.8 min on 16 vCPUs (Intel Xeon).", "Together these used 45 vCPU-hours."]}}